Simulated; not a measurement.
{"what": "Modifying a surface, as before an etch: O replaced by 2 Br, on bare hexagonal La₂O₃(0001)", "coverage": "4 exchanges in the cell, which is 3.3 per nm², or 4/9 for each (1×1) cell of the unreconstructed face", "series": "The coverage changes, through 1, 2, 4 and 7 in the cell.", "method": "Plane-wave PAW DFT in our DFT code, with a smooth cutoff centred on 570 eV, a Γ-centred 2×2 mesh, a dipole correction, and Gaussian smearing of 0.02 eV, extrapolated to zero. Slabs and gases were relaxed in r²SCAN+rVV10. RPBE, rev-vdW-DF2 and HSE06 are single points on the r²SCAN+rVV10 structures and lattice, and of those only rev-vdW-DF2 has dispersion. The cell keeps the untreated lattice, so a modified layer can be strained. Energies have no zero-point, thermal or spin–orbit terms, and none is a barrier. Each slab's energy had a search for lower electronic states, spin-polarised ones included (a lighter one in HSE06). Each gas is the lowest of a few shapes, in each functional's own lowest spin, which needn't be the measured ground state.", "starting_surface": "La₃₆O₅₄, over 120.3 Å². The slab was cut from the bulk crystal, with 2 layers of five planes, of which the lowest is held. Its back is bare and relaxed.", "search": "Basin hopping with short anneals, on the learned potentials PET-MAD-XS and PET-MAD-S (1.6), which have no spin, tried 8,852 structures, with the added atoms on the surface, in its bonds and beneath it. From the lowest, 200 more were tried on another learned potential. The lowest structures at a neighbouring coverage (after a further search) and with other added elements were also tried here, first on a learned potential. The structure shown was missed by this coverage's own search, and made from the lowest with another element in the added one's place. The surface's own atoms could move, but none was added or lost beyond the exchange, which fixes only the net composition. A structure didn't count if a molecule had come off, if two like added atoms had bonded, if one lay among the held atoms, or if it stood over 6 Å above the starting top. DFT calculated 20 of them and relaxed 11, with PET-MAD-S choosing the optimiser's steps. The lowest in this cell needn't be the real surface's form, nor one that it can reach.", "known_errors": "This surface's values haven't been checked against measurements. On elemental metals, r²SCAN+rVV10 overbound 14 measured adatoms by a mean 12% of their bonds (0.41 eV), and RPBE erred by 5%. Against nine measured enthalpies of reactions among main-group gases, the bare electronic energies were off by a mean 2% (0.16 eV) in r²SCAN+rVV10, 8% in RPBE, 5% in rev-vdW-DF2 and 2% in HSE06. Against four of tungsten's fluorides, which also lack spin–orbit coupling, r²SCAN+rVV10 overbound by a mean 7% (0.9 eV). Removal energies haven't been checked against measurements, and aren't etch rates. They can jump by several eV between coverages, with how well the hole heals. Of about 1,600 whose remaining atoms another calculation also reached, a fifth were over 10% lower with the rest in its lowest known form. RPBE's removal energies can be far below the others'. In one test each on Si, TiN and HfO₂, relaxing the slabs in RPBE at its own volume raised them by 1, 5 and 19% (up to 0.65 eV), which closed under a fifth of that difference. A second search, twice as hard and from another seed, ended over 0.05 eV a cell above or below the first in 3 of 78 plain overlayers, and in 33 of 76 rebuilt layers. Those 33 differed by a median 3% of the mean reaction energy (0.04 eV), and four by over 10%. On the same structures and one k-point, VASP differed from our DFT code by a mean 0.7% in both 173 reaction energies (0.01 eV) and 100 removal energies (0.03 eV). Lower structures can still have been missed. A rebuilt layer's shift of levels depends on the structure that its search ended in, which all the methods share. In 76 such layers a second search moved it by a mean 22% (0.24 eV) in r²SCAN+rVV10, and by up to 2 eV, with a change of sign. It moved 78 plain overlayers' shifts by a mean 4%, and seven of those by 0.05 to 0.5 eV.", "lowest_structure_in_r²SCAN+rVV10": "Back bonds broken in the cell, besides those of the atoms that were exchanged: 22. Added atoms that lie beneath a neighbour: 0. Atoms other than H, N, O, S and halogens that lie over 1.2 Å from the starting places that they best match: 9 La (up to 2.4 Å). With so many moved, another matching of the atoms could give far fewer broken and new bonds. New bonds among the surface's own atoms: 8 La–O.", "reaction_energies_eV (negative is downhill)": [{"reaction": "O(surface) + 2 HBr(g) → 2 Br(surface) + H₂O(g)", "mean_from_the_starting_surface": {"r²SCAN+rVV10": -3.06, "RPBE": -2.35, "rev-vdW-DF2": -2.74, "HSE06": -3.04}, "methods_on_its_sign": "they agree", "mean_from_2_to_4_in_the_cell": {"r²SCAN+rVV10": -3.26, "RPBE": -2.8, "rev-vdW-DF2": -3.02, "HSE06": -3.4}}, {"reaction": "O(surface) + Br₂(g) → 2 Br(surface) + 1/2 O₂(g)", "mean_from_the_starting_surface": {"r²SCAN+rVV10": -1.62, "RPBE": -0.94, "rev-vdW-DF2": -1.2, "HSE06": -1.52}, "methods_on_its_sign": "they agree"}], "taking_off_an_atom": {"about": "The energy to take one atom of the surface into the gas, alone or with ligands from within 5 Å. PET-MAD-S ranked up to 12 unlike atoms that have enough within that reach, mostly with only their own and the nearest others, and DFT relaxed what the easiest of those left behind. That had no further search, so each value is an upper bound on its reaction's energy in this cell. A lone atom was taken from a modified site. Bonds and moves are net changes, since a like atom can drop into the hole. Only these products were tried.", "from_this_surface": [{"leaves_as": "LaBr₃(g)", "its_unpaired_electrons_in_r²SCAN+rVV10": 0, "energy_eV": {"r²SCAN+rVV10": 6.39, "RPBE": 3.26, "rev-vdW-DF2": 5.87, "HSE06": 4.89}, "methods_on_the_sign": "they agree", "bonds_cut": {"La–O": 3, "La–Br": 6}, "net_bonds_gained_by_the_rest": {"La–O": 1}, "its_ligands": "It had 3 of its 3 ligands already.", "atoms_tried": 9, "largest_move_of_the_rest_Å": 0.63}]}, "the_modified_layer": {"about": "All in r²SCAN+rVV10, as means over each group. For the surface's own atoms, two numbers are the values before and after the modification. Bonds are judged by distance. A back bond joins two of the starting surface's atoms, other than H and terminal groups, and counts as broken once it's 25% longer or another atom has gone into it. ICOHP (more negative for a stronger covalent bond, and not a bond energy) and the bond order ICOBI come from our DFT code's own, still provisional projection, and compare only between bonds of the same elements. Bader's charges are left out where their basins are in doubt. Löwdin's depend on the projection, and show only trends.", "added_atoms": [{"atoms": "8 Br, bonded to 3 La", "height_over_those_Å": 2.04, "Bader_charge_e": -0.7, "Löwdin_charge_e": -0.22, "Br–La": {"length_Å": 3.074, "range_Å": [3.0, 3.18], "ICOHP_eV": -2.36, "ICOBI": 0.4}}], "lowest_and_highest_added_atom_over_the_starting_top_Å": [1.79, 1.96], "mean_distance_to_the_nearest_like_added_atom_Å": {"Br": 3.76}, "the_surface's_atoms": [{"atoms": "3 La, bonded to 2 Br of the added atoms", "rise_Å": 0.58, "Bader_charge_e": [2.09, 2.06], "change_of_Löwdin_charge_e": -0.15, "back_bonds_an_atom": {"before": 6.0, "kept": 4.0, "broken": 1.3, "lost_in_the_exchange": 0.7, "new": {"O": 0.3}}, "kept_back_bonds": {"to": "O", "length_Å": [2.566, 2.434], "ICOHP_eV": [-3.02, -3.79], "ICOBI": [0.467, 0.556]}}, {"atoms": "6 La, bonded to 3 Br of the added atoms", "rise_Å": 0.43, "Bader_charge_e": [2.09, 2.03], "change_of_Löwdin_charge_e": -0.22, "back_bonds_an_atom": {"before": 6.0, "kept": 3.0, "broken": 1.3, "lost_in_the_exchange": 1.7, "new": {"O": 0.5}}, "kept_back_bonds": {"to": "O", "length_Å": [2.597, 2.356], "ICOHP_eV": [-2.8, -4.32], "ICOBI": [0.436, 0.641]}}], "broken_back_bonds_in_the_cell": 22}, "levels_eV": {"about": "The edges are the highest filled and lowest empty levels on the mesh, from the vacuum over the top face. The whole slab's are often states of its untreated back, so the upper half's take only levels with a third or more of their weight above about the starting slab's middle, and can jump by 1 eV or more as a level crosses that share. They are a thin slab's, which may be surface states, and aren't the bulk's ionisation energy or electron affinity.", "edges": {"r²SCAN+rVV10": {"before": {"whole_slab": [-5.77, -1.34], "upper_half": [-5.77, -1.35]}, "after": {"whole_slab": [-7.6, -3.86], "upper_half": [-7.61, -3.86]}}, "HSE06": {"before": {"whole_slab": [-6.39, -1.05], "upper_half": [-6.39, -1.05]}, "after": {"whole_slab": [-8.22, -3.38], "upper_half": [-8.23, -3.38]}}}, "rise_of_the_vacuum_level_over_the_held_atoms'_potential": {"r²SCAN+rVV10": 1.8, "RPBE": 1.77, "rev-vdW-DF2": 1.64, "HSE06": 1.8}}, "other_structures": {"others_that_r²SCAN+rVV10_relaxed_to_within_0.01_to_0.2_eV_a_cell": 0, "some_with_other_sites_or_bonds (which needn't be the next lowest)": [{"r²SCAN+rVV10_energy_above_this_one_eV_a_cell": 0.31, "added_atoms": "5 Br bonded to 3 La; 2 Br bonded to 5 La, with at least one of those over 0.6 Å above it; 1 Br bonded to 2 La. Broken bonds of the surface's own: 26. New ones: 7."}, {"r²SCAN+rVV10_energy_above_this_one_eV_a_cell": 0.43, "added_atoms": "8 Br bonded to 3 La. Broken bonds of the surface's own: 0. New ones: 6."}]}, "structure": {"about": "Relaxed in r²SCAN+rVV10, in Cartesian Å, and without its 54 deepest atoms.", "cell": [[11.786, 0.0, 0.0], [-5.893, 10.207, 0.0], [0.0, 0.0, 30.0]], "added": ["Br 5.78 7.85 14.24", "Br -2.02 8.06 14.23", "Br 5.83 1.09 14.23", "Br 2.06 7.94 14.23", "Br 7.98 4.49 14.20", "Br 2.05 1.19 14.10", "Br 3.82 4.62 14.09", "Br -0.05 4.41 14.07"], "others": ["O 9.74 1.21 13.00", "La 11.62 0.07 12.41", "La 7.94 0.07 12.33", "La 5.90 3.41 12.30", "La -0.03 6.87 12.29", "La -3.95 6.85 12.25", "La 9.81 3.23 11.99", "La 3.92 0.00 11.92", "La 1.96 3.41 11.91", "La 3.90 6.82 11.91", "O 4.09 2.36 11.36", "O 1.77 5.80 11.35", "O 0.12 9.01 11.32", "O -4.15 8.96 11.31", "O 6.08 5.57 11.30", "O 0.08 2.07 11.30", "O 3.88 9.13 11.27", "O 7.58 2.19 11.24", "O -1.99 6.09 11.23", "O -1.96 3.43 9.74", "O 3.88 0.00 9.71", "O 3.95 6.74 9.69", "O 1.98 3.42 9.66", "La 0.00 2.41 8.76", "La 3.81 2.20 8.73", "La 2.08 5.61 8.73", "La -0.11 9.15 8.72", "La -1.98 5.57 8.72", "La -3.84 9.12 8.71", "La 3.91 8.93 8.71", "La 7.97 2.32 8.71", "La 5.81 5.72 8.69"]}, "run_times": ["r²SCAN+rVV10 relaxation of the starting surface in our DFT code, with other functionals' single points (90 atoms): 2,592 s on 16 vCPUs (Intel Xeon).", "r²SCAN+rVV10 relaxations of a gas in our DFT code, with other functionals' single points, 5 runs (2 to 4 atoms): 69 to 800 s each on 8 vCPUs (AMD EPYC).", "relaxations with the treatment undone, on the learned potential PET-MAD-S (1.6): 105 s on 16 vCPUs (AMD EPYC 9755).", "HSE06 single points in our DFT code, from r²SCAN+rVV10's states, 2 runs (90 to 94 atoms): 48 to 66 s each on one H100.", "basin hopping on the learned potentials PET-MAD-XS and PET-MAD-S (1.6), 3 runs (94 atoms): 1,489 to 2,695 s each on 16 vCPUs (AMD EPYC, Intel Xeon).", "random changes to structures, with no calculation: 9 s on 4 vCPUs (Intel Xeon).", "relaxations with a learned potential, and not DFT, 3 runs (94 atoms): 2 to 20 s each on one shared H100.", "r²SCAN+rVV10 relaxations of a coverage's candidates in our DFT code, with other functionals' single points, 2 runs (94 atoms): 1,092 to 3,417 s each on 16 vCPUs (AMD EPYC 9755, Intel Xeon).", "r²SCAN+rVV10 relaxations of the surfaces that products leave behind, in our DFT code, with other functionals' single points (90 atoms): 1,509 s on 16 vCPUs (AMD EPYC 9755)."]}